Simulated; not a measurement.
{"formula": "LaYRh4Si4", "space_group": "P4/mmm", "property": "electric field gradients and quadrupole couplings", "method": {"name": "r²SCAN", "program": "dft", "known_error": "In our tests on 74 crystals, 83 quadrupole couplings of various elements lay typically 10% from the measured ones, and within 25% four times in five, though small ones can be far off."}, "notes": ["The gradients are for atoms at rest. Vzz is the tensor's principal value of largest size. A coupling is the size of eQVzz/h, for the isotope's tabulated quadrupole moment Q (Stone, IAEA, INDC(NDS)-0833, 2021). A site's number counts its element's sites in the structure's order."], "caution": "Some of these results are doubtful; see the notes after them.", "structure": {"cell": {"a": 4.078, "c": 10.19}, "sites": [["La", "1a", 0, 0, 0], ["Y", "1d", 0.5, 0.5, 0.5], ["Rh", "4i", 0, 0.5, 0.2568], ["Si", "2g", 0, 0, 0.3809], ["Si", "2h", 0.5, 0.5, 0.135]], "relaxed_in": "r²SCAN", "starting_structure": "a guess, made by putting other elements into another crystal's structure, and relaxing or resizing it with learned potentials"}, "values": {"sites": {"La": {"Vzz_1e21_V_per_m2": -8.36, "asymmetry": 0.0, "Vzz_axis": "along c", "isotope": "139La", "quadrupole_coupling_size_MHz": 41.6, "highest_NQR_line_MHz": 8.92}, "Y": {"Vzz_1e21_V_per_m2": -2.83, "asymmetry": 0.0}, "Rh": {"Vzz_1e21_V_per_m2": -2.46, "asymmetry": 0.02}, "Si1": {"Vzz_1e21_V_per_m2": 0.55, "asymmetry": 0.0}, "Si2": {"Vzz_1e21_V_per_m2": 2.31, "asymmetry": 0.0}}}, "ground_state": {"method": "r²SCAN", "program": "dft", "energy_above_hull_meV_per_atom": 1, "magnetic_order": "none"}, "notes_on_the_results": {"notes": ["At Y, Rh, Si1 and Si2, a coarser mesh of k-points may change the gradient by up to a quarter, or by 0.04 × 10²¹ V/m² where it is small."]}, "run_times": {"this_property": ["r²SCAN single point with electric field gradients, 2 runs (10 atoms): 10 s (1,152 k-points) and 13 s (2,312 k-points) on 16 vCPUs (AMD EPYC)."]}}